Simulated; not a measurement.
{"formula": "SrCl2", "space_group": "Fm-3m", "property": "the optical frequencies, with the atoms that move in each", "method": {"name": "lattice dynamics at Γ, starting from the crystal as relaxed in vdW-DF3-opt2", "program": "VASP 6.6.1", "run_in": "vdW-DF3-opt2", "as_run": ["VASP calculated the vibrations at Γ from displacements in vdW-DF3-opt2, for the relaxed crystal."], "in_general": "The harmonic frequencies at the zone centre of the primitive cell are calculated in the ground state's own method and magnetic order, for a metal or an insulator. They leave out the longitudinal shift, anharmonicity and the rest of the zone, so they can't show that a crystal is stable. Against 15 or more crystals' measurements, r²SCAN's and HSE06's highest frequency was typically 2 or 3% off, more if soft. Our DFT code gives the force constants, or VASP the forces on displaced atoms, from which our own scripts take them. The scripts impose the crystal's symmetry and the acoustic sum rule, and find the modes."}, "notes": ["VASP calculated the vibrations at Γ from displacements in vdW-DF3-opt2, for the relaxed crystal."], "values": {"lowest_optical_vibration_at_Γ_in_cm⁻¹": 146, "highest_vibration_at_Γ_without_the_longitudinal_shift_in_cm⁻¹": 186}, "structure": {"cell": {"a": 6.934}, "sites": [["Sr", "4a", 0, 0, 0], ["Cl", "8c", 0.25, 0.25, 0.25]], "relaxed_in": "vdW-DF3-opt2", "starting_structure": "a measured one from the Crystallography Open Database"}, "notes_on_the_results": {"notes": ["Optical vibrations at Γ in cm⁻¹, each with the element that has the largest share of its kinetic energy: 146 (×3, 55% Cl), 186 (×3, 100% Cl). In a polar crystal these are the transverse frequencies.", "Each element's frequency in cm⁻¹, if one of its atoms moved in every primitive cell, all in step, with the other atoms held, as a root mean square over sites and directions: Sr 98 and Cl 152. The root mean square of all the frequencies at Γ, with the three acoustic ones as zero, is 137 cm⁻¹."]}, "run_times": {"this_calculation": ["VASP, vdW-DF3-opt2 forces in one displaced cell for Γ phonons, 2 runs (3 atoms, 5×5×5 k-mesh): 30 s each on 16 vCPUs."]}}